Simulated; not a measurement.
{"formula": "Y2Ru", "space_group": "I4/mcm", "property": "Bader charges", "method": {"name": "r²SCAN, with Bader's analysis of the density", "program": "our DFT code", "known_error": "In our tests on over 100 crystals, our DFT code's and VASP's mean charges of an element differed by 0.01 e in the median, and by about 0.3 e at most, in perchlorates, where our DFT code's match a calculation with all the electrons."}, "notes": ["A Bader charge is not an oxidation state: in a salt it's usually smaller, and in an alloy it also counts how the atoms share the space.", "Our own script averages the atoms' charges, and gives any maximum of the density on a bond between two like atoms of a non-metal or metalloid to those atoms.", "Electrons between the atoms, as in an electride, count as an atom's unless the density has a maximum there."], "structure": {"cell": {"a": 6.782, "c": 6.372}, "sites": [["Y", "8h", 0.1837, 0.6837, 0], ["Ru", "4a", 0, 0, 0.25]], "relaxed_in": "r²SCAN", "starting_structure": "a calculated one from the Alexandria database"}, "values": {"mean_charges_e": {"Y": 1.19, "Ru": -2.38}, "mean_basin_volumes_Å3": {"Y": 20.1, "Ru": 33.1}}, "ground_state": {"method": "r²SCAN", "program": "our DFT code", "energy_above_hull_meV_per_atom": 30, "magnetic_order": "none"}, "run_times": {"this_property": ["Our DFT code, r²SCAN single point with Bader charges (6 atoms, 576 k-points): 11 s on 4 vCPUs (AMD EPYC)."]}}